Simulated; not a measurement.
{"formula": "CsGdSiS4", "space_group": "P2_12_12_1", "property": "Bader charges", "method": {"name": "r²SCAN+rVV10, with Bader's analysis of the density", "program": "our DFT code", "known_error": "In our tests on over 100 crystals, our DFT code's and VASP's mean charges of an element differed by 0.01 e in the median, and by about 0.3 e at most, in perchlorates, where our DFT code's match a calculation with all the electrons."}, "notes": ["A Bader charge is not an oxidation state: in a salt it's usually smaller, and in an alloy it also counts how the atoms share the space.", "Our own script averages the atoms' charges, and gives any maximum of the density on a bond between two like atoms of a non-metal or metalloid to those atoms.", "The remaining notes are on the crystal's structure and ground state.", "The gap in r²SCAN+rVV10 is typically 20 to 30% too narrow, by our tests.", "r²SCAN+rVV10 can choose the wrong magnetic order, or give one to a crystal that really has none."], "caution": "The crystal's structure or ground state is in some doubt; see the notes after the results.", "values": {"mean_charges_e": {"Cs": 0.84, "Gd": 1.96, "Si": 2.71, "S": -1.38}, "mean_basin_volumes_Å3": {"Cs": 38.1, "Gd": 16.8, "Si": 5.4, "S": 31.6}}, "structure": {"cell": {"a": 6.348, "b": 6.689, "c": 17.59}, "sites": [["Cs", "4a", -0.0025, 0.01, 0.032], ["Gd", "4a", 0.2076, 0.5178, 0.7279], ["Si", "4a", 0.2106, 0.0193, 0.3343], ["S", "4a", 0.0531, 0.515, 0.0939], ["S", "4a", 0.0682, 0.748, 0.8553], ["S", "4a", 0.1052, 0.2457, 0.8465], ["S", "4a", 0.1134, 0.0696, 0.2205]], "relaxed_in": "r²SCAN+rVV10", "starting_structure": "a measured one from the Crystallography Open Database"}, "ground_state": {"method": "r²SCAN+rVV10", "program": "our DFT code", "energy_above_hull_meV_per_atom": 0, "magnetic_order": "antiferromagnetic", "kind_of_order_is_decided_in_this_method": false}, "notes_on_the_results": {"notes": ["The remaining notes are on the crystal's structure and ground state.", "Learned potentials relaxed some other structures of this formula and put them higher, and DFT didn't calculate them, so one may still be lower.", "The magnetic order is undecided, since the lowest states are too close to rank with confidence.", "The gap depends on the order: in r²SCAN+rVV10 and on the same k-points, another state, with a net moment of 3.5 μB per formula unit, has a gap that is 0.07 eV narrower."]}, "run_times": {"this_property": ["Our DFT code, r²SCAN+rVV10 single point with Bader charges (28 atoms, 60 k-points, spin-polarised): 2.5 min on 16 vCPUs (AMD EPYC)."]}}